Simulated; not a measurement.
{"formula": "CsMnCl3", "space_group": "Pm-3m", "property": "a calculation that gave no result", "of": {"calculation": "magnetocrystalline anisotropy", "settings": {"functional": "r2SCAN", "self-consistent": false}}, "method": {"name": "magnetocrystalline anisotropy, for the crystal as relaxed in r²SCAN+U+rVV10 (U = 1.7 eV on Mn)", "program": "dft"}, "notes": ["The remaining notes are on the crystal's structure and ground state.", "In our tests on five chlorides and bromides, the gap in r²SCAN with a U was up to 1.5 eV too narrow.", "r²SCAN+U+rVV10 can choose the wrong magnetic order, or give one to a crystal that really has none."], "structure": {"cell": {"a": 5.093}, "sites": [["Cs", "1a", 0, 0, 0], ["Mn", "1b", 0.5, 0.5, 0.5], ["Cl", "3c", 0, 0.5, 0.5]], "relaxed_in": "r²SCAN+U+rVV10 (U = 1.7 eV on Mn)", "starting_structure": "a calculated one from the Materials Cloud three-dimensional crystals database, as copied in the data set Massive Atomic Diversity"}, "ground_state": {"method": "r²SCAN+U+rVV10", "program": "dft", "energy_above_hull_meV_per_atom": 0, "magnetic_order": "antiferromagnetic"}, "notes_on_the_results": {"notes": ["It gave no orbital moments. Spin–orbit coupling is added to the collinear state by second variation. In r²SCAN the spin moments within atomic spheres are Mn ±4.42 μB. This calculation leaves out the U, so its moments and gap differ from the ground state's. Without spin–orbit coupling, and on a rough k-mesh, the gap is about 3.9 eV. The crystal and its order are cubic, so to second order in the coupling no direction is favoured. The fourth-order constant that is left isn't calculated. Orbital moments within atomic spheres are all under 0.002 μB. The finest k-mesh has 64 points, with 148 empty bands and a smearing of 0.05 eV."]}, "run_times": {"this_calculation": ["r²SCAN single point with force-theorem magnetic anisotropy (10 atoms, 4×4×4 k-mesh, spin-polarised): 25 s on 4 vCPUs (AMD EPYC)."]}}